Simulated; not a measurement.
{"formula": "FePt", "space_group": "P4/mmm", "property": "relaxed structure and ground state", "method": {"name": "LAK", "program": "VASP 6.6.1", "in_general": "The crystal is relaxed with density functional theory in VASP, a plane-wave PAW code, using LAK, a meta-GGA functional, with spin. DFT starts from a learned potential's guess (PET-MAD or PET-OMat) where that lies near the starting structure, and from the starting structure too where the guess goes far. A few collinear magnetic orders are tried wherever a moment survives, and the relaxation keeps the starting symmetry unless such an order lowers it. All this is at 0 K, for perfectly ordered crystals, without zero-point energy, spin–orbit coupling, a Hubbard U or long-range dispersion forces. VASP gives the energies, forces and stresses, and our own optimiser moves the atoms and the cell, with the stress corrected for the finite cutoff."}, "structure": {"cell": {"a": 2.783, "c": 3.765}, "sites": [["Fe", "1a", 0, 0, 0], ["Pt", "1d", 0.5, 0.5, 0.5]], "relaxed_in": "LAK", "starting_structure": "a measured one from the Crystallography Open Database", "before_relaxation": {"space_group": "P4/mmm", "cell": {"a": 2.722, "c": 3.7}, "sites": [["Fe", "1a", 0, 0, 0], ["Pt", "1d", 0.5, 0.5, 0.5]]}}, "values": {"volume_Å3_per_atom": 14.58, "density_g_per_cm3": 14.29, "formation_energy_eV_per_atom": -0.38, "band_gap_eV": 0.0, "magnetic_order": "ferromagnetic", "net_spin_moment_μB_per_formula_unit": 3.65, "largest_atomic_spin_moment_μB": 3.42}, "measured": ["Measured at an unlisted temperature: a = 2.722 Å and c = 3.700 Å (Yuasa et al., Journal of the Physical Society of Japan 63, 3129, 1994; COD 1540807). The relaxed volume is 6.4% larger."], "notes_on_the_results": {"notes": ["Relaxed FePt: space group P4/mmm, 2 atoms in the primitive cell, 14.58 Å³ per atom, 14.29 g/cm³", "Neighbours: Fe has 8 Pt at 2.72 Å and 4 Fe at 2.78 Å [cuboctahedron]. Pt has 8 Fe at 2.72 Å and 4 Pt at 2.78 Å [cuboctahedron].", "Formation energy: −0.380 eV per atom, from ferromagnetic bcc Fe (space group Im-3m) and fcc Pt (space group Fm-3m, ferromagnetic in LAK, unlike the real metal).", "Magnetism: ferromagnetic, with a net moment of 3.65 μB per formula unit (μ₀M = 1.460 T). The moments within atomic spheres, whose radii are about 0.4 of each atom's shortest bond and so grow with it, are Fe 3.42, Pt 0.51 μB.", "This is the lowest state found from ten collinear starts. On the structure relaxed from parallel spins, rougher runs with fewer k-points give the states these energies in meV per Fe, by the share of Fe–Fe pairs that are opposed: parallel, 0; none at 2.78 Å, half at 3.76 Å and none at 3.94 Å, +61; none at 2.78 Å, all at 3.76 Å and none at 3.94 Å, +93; half at 2.78 Å, none at 3.76 Å and all at 3.94 Å, +135; all at 2.78 Å, all at 3.76 Å and none at 3.94 Å, +158. With each relaxed and with the full k-points, the best other state of short period lies 92 meV per Fe higher. An order that turns over less often, as with two layers up and two down, or unevenly, as with one spin in four, lies closer to parallel spins, at +61 meV per Fe in the rougher runs, but isn't counted as the best other state. The list leaves out further states, from +248 up.", "Band gap (LAK): none, so it is a metal. The density of states at the Fermi level, averaged over about 0.1 eV, is 0.63 per eV per atom. Its spin polarisation is 67%, in favour of the minority spin."]}, "run_times": {"this_calculation": ["VASP, LAK single point, 15 runs (light settings): from 32 s (2 atoms, 150 k-points, spin-polarised) to 10 min (8 atoms, 392 k-points, spin-polarised) on 4 vCPUs (AMD EPYC), summing to 35 min.", "VASP, LAK single point (8 atoms, 360 k-points, spin-polarised, light settings): 8.7 min on 16 vCPUs (AMD EPYC).", "The learned potential PET-OMat, finite-difference Hessian to precondition DFT's relaxation, 5 runs: from 8 s (2 atoms) to 11 s (4 atoms) on 4 vCPUs (AMD EPYC), summing to 49 s.", "VASP, LAK relaxation, 5 runs (spin-polarised): from 3.6 min (2 atoms, 1,694 k-points, 4 steps) to 15 min (4 atoms, 1,960 k-points, 4 steps) on 16 vCPUs, summing to 38 min.", "VASP, LAK single point with band energies (2 atoms, 3,600 k-points, bands at 333 k-points, spin-polarised): 2.4 min on 16 vCPUs (AMD EPYC).", "Together these used 15 vCPU-hours."]}}